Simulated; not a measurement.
{"series": "Reduction of V(IV) with n × fluoride, at a net charge of +2 − n, to V(III), with no proton", "what_changes": "the number of ligands, n", "about": "These values are gathered from the members' own records, and the series may have further members that aren't given here. A pair of members is compared in the methods that have both. The methods disagree on it if two put it in opposite orders, each by more than any stated margin, and it's otherwise too close to tell if one is within that margin. Signs are counted likewise. A percentage is null where the mean size is within the margin. Agreement between methods doesn't show that they're right.", "quantities": [{"quantity": "standard potential against the hydrogen electrode, in V, with 12 outer waters", "methods_and_checks": ["Single points in def2-TZVPD and SMD water, with any CCSD(T) in a local approximation (DLPNO) and near its basis limit, on B3LYP-D4's structures and vibrations of the lowest forms that a learned potential proposed, at 25 °C. Any CCSD(T) has ωB97M-V's outer waters. All methods share their arrangements, which scatter by about 6 kJ/mol a solute, so small differences between members may be chance. Against 76 potentials that were measured, or follow from measured constants, ωB97M-V's values with 12 outer waters were 0.20 V off on average (34% of their mean size), with a mean error of +0.12. The other methods' average misses were: PBE0-D3(BJ) 0.19, r²SCAN-D4 0.31, CCSD(T) 0.08 (on 12). Between like-charged cases that differ only in the ion or the ligand, the 104 changes were off by 35% of their measured mean size, and 96% of the 83 of 0.2 V or more had the right sign. Within one oxidation state, the 46 changes were off by 14% of their measured mean size, and 100% of the 35 of 0.2 V or more had the right sign. The check of ωB97M-V, whose marks were 0.3 V, 50% and 85%, was passed."], "members": [{"member": "n = 1", "note": "[VOF(H₂O)₄]⁺ + e⁻ ⇌ [VF(OH)₂(H₂O)₃].", "ωB97M-V": 0.34, "PBE0-D3(BJ)": 0.27, "r²SCAN-D4": -0.11}, {"member": "n = 2", "note": "[VOF₂(H₂O)₃] + e⁻ ⇌ [VF₂(OH)₂(H₂O)₂]⁻.", "ωB97M-V": 0.16, "PBE0-D3(BJ)": 0.12, "r²SCAN-D4": -0.27}], "agreement": {"margin": 0.05, "all methods": {"on_each_member's_sign": {"agree": 0, "disagree": 2}, "on_each_pair's_order": {"agree": 1, "disagree": 0}}, "PBE0-D3(BJ) against ωB97M-V": {"on_each_member's_sign": {"agree": 2, "disagree": 0}, "on_each_pair's_order": {"agree": 1, "disagree": 0}, "mean_difference": -0.055, "mean_absolute_difference_as_percent_of_the_mean_size": 22.0, "mean_absolute_difference_in_changes_between_members_as_percent_of_their_mean_size": 16.7}, "r²SCAN-D4 against ωB97M-V": {"on_each_member's_sign": {"agree": 0, "disagree": 2}, "on_each_pair's_order": {"agree": 1, "disagree": 0}, "mean_difference": -0.44, "mean_absolute_difference_as_percent_of_the_mean_size": 176.0, "mean_absolute_difference_in_changes_between_members_as_percent_of_their_mean_size": 11.1}}}, {"quantity": "standard potential against the hydrogen electrode, in V, with no outer waters", "methods_and_checks": ["Single points in def2-TZVPD and SMD water, with any CCSD(T) in a local approximation (DLPNO) and near its basis limit, on B3LYP-D4's structures and vibrations of the lowest forms that a learned potential proposed, at 25 °C. Each species' form was chosen by ωB97M-V, allowing for outer waters, and so needn't be its lowest without them, or in another method. Against 76 potentials that were measured, or follow from measured constants, ωB97M-V's values with no outer waters were 0.47 V off on average (83% of their mean size), with a mean error of +0.43. The other methods' average misses were: PBE0-D3(BJ) 0.36, r²SCAN-D4 0.27, LC-ωPBE-D3(BJ) 0.44, CCSD(T) 0.29 (on 12). Between like-charged cases that differ only in the ion or the ligand, the 104 changes were off by 29% of their measured mean size, and 99% of the 83 of 0.2 V or more had the right sign. Within one oxidation state, the 46 changes were off by 18% of their measured mean size, and 100% of the 35 of 0.2 V or more had the right sign. The check of ωB97M-V, whose marks were 0.3 V, 50% and 85%, was missed."], "members": [{"member": "n = 1", "note": "[VOF(H₂O)₄]⁺ + e⁻ ⇌ [VF(OH)₂(H₂O)₃].", "ωB97M-V": 0.36, "PBE0-D3(BJ)": 0.12, "r²SCAN-D4": -0.23, "LC-ωPBE-D3(BJ)": 0.17}, {"member": "n = 2", "note": "[VOF₂(H₂O)₃] + e⁻ ⇌ [VF₂(OH)₂(H₂O)₂]⁻.", "ωB97M-V": -0.01, "PBE0-D3(BJ)": -0.28, "r²SCAN-D4": -0.66, "LC-ωPBE-D3(BJ)": -0.21}], "agreement": {"margin": 0.05, "all methods": {"on_each_member's_sign": {"agree": 0, "disagree": 1, "too_close_to_tell": 1}, "on_each_pair's_order": {"agree": 1, "disagree": 0}}, "PBE0-D3(BJ) against ωB97M-V": {"on_each_member's_sign": {"agree": 1, "disagree": 0, "too_close_to_tell": 1}, "on_each_pair's_order": {"agree": 1, "disagree": 0}, "mean_difference": -0.255, "mean_absolute_difference_as_percent_of_the_mean_size": 137.8, "mean_absolute_difference_in_changes_between_members_as_percent_of_their_mean_size": 8.1}, "r²SCAN-D4 against ωB97M-V": {"on_each_member's_sign": {"agree": 0, "disagree": 1, "too_close_to_tell": 1}, "on_each_pair's_order": {"agree": 1, "disagree": 0}, "mean_difference": -0.62, "mean_absolute_difference_as_percent_of_the_mean_size": 335.1, "mean_absolute_difference_in_changes_between_members_as_percent_of_their_mean_size": 16.2}, "LC-ωPBE-D3(BJ) against ωB97M-V": {"on_each_member's_sign": {"agree": 1, "disagree": 0, "too_close_to_tell": 1}, "on_each_pair's_order": {"agree": 1, "disagree": 0}, "mean_difference": -0.195, "mean_absolute_difference_as_percent_of_the_mean_size": 105.4, "mean_absolute_difference_in_changes_between_members_as_percent_of_their_mean_size": 2.7}}}]}